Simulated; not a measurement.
{"formula": "NdPtIn", "space_group": "P-62m", "property": "plasma frequency and Fermi velocity", "method": {"name": "r²SCAN", "program": "Our DFT code and BoltzTraP2 26.3.1", "known_error": "In our tests on 28 metals, its plasma frequencies missed the measured ones by 13% in the median and were mostly too high, most of all in the magnets Fe and FeSn, at 1.7 and 2.6 times the measured."}, "notes": ["BoltzTraP2 interpolated the bands from 561 irreducible k-points. The sums over the Fermi surface are at 300 K, without spin–orbit coupling. The plasma frequency is Drude's, unscreened. All electrons are taken to have one mean free path λ, which isn't calculated. Correlations that make electrons heavier are left out.", "The remaining notes are on the crystal's structure and ground state.", "Nd is calculated as trivalent, with its 4f electrons held in the core, so their moment and levels are left out. Its PAW file is pslibrary's, regenerated with an added f projector that was set by agreement with VASP.", "The ground state's values with spin–orbit coupling are our DFT code's without it, plus the changes that VASP finds in r²SCAN, since our DFT code can't add it with our PAW files that hold 4f electrons in the core."], "caution": "The crystal's structure or ground state is in some doubt; see the notes after the results.", "values": {"plasma_frequency_eV": 3.52, "rms_fermi_velocity_1e5_m_per_s": 3.55, "resistivity_times_mean_free_path_1e-16_ohm_m2": 17.0, "lowest_plasma_frequency_eV": 3.04, "highest_plasma_frequency_eV": 4.32, "resistivity_times_mean_free_path_along_best_axis_1e-16_ohm_m2": 11.1, "resistivity_times_mean_free_path_along_worst_axis_1e-16_ohm_m2": 23.1}, "structure": {"cell": {"a": 7.695, "c": 4.044}, "sites": [["Nd", "3f", 0.4113, 0, 0], ["Pt", "1a", 0, 0, 0], ["Pt", "2d", "1/3", "2/3", 0.5], ["In", "3g", 0.7483, 0, 0.5]], "relaxed_in": "r²SCAN", "starting_structure": "a calculated one from the Materials Project"}, "ground_state": {"method": "r²SCAN", "program": "our DFT code", "energy_above_hull_meV_per_atom": 0, "magnetic_order_without_4f_moments": "none"}, "notes_on_the_results": {"notes": ["The plasma frequency is 3.04 eV in the ab plane and 4.32 along c, with a root mean square of 3.52. On their own k-mesh, these sums have 0.87 states per eV and atom at the Fermi level.", "The resistivity times λ is 23.1 × 10⁻¹⁶ Ω m² in the ab plane and 11.1 along c, with a harmonic mean of 17.0.", "The remaining notes are on the crystal's structure and ground state.", "Learned potentials relaxed some other structures of this formula and put them higher, and DFT didn't calculate them, so one may still be lower."]}, "run_times": {"this_property": ["Our DFT code, r²SCAN single point with band energies (9 atoms, 250 k-points, bands at 49 k-points): 28 s on 4 vCPUs (AMD EPYC).", "Our DFT code, r²SCAN single point with band energies, 6 runs (9 atoms, 250 k-points): from 16 s (bands at 228 k-points) to 31 s (bands at 561 k-points) on 16 vCPUs, summing to 2.3 min.", "BoltzTraP2, band interpolation and Boltzmann transport, 4 runs (9 atoms, 6 bands): from 4 s (49 irreducible k-points) to 8 s (561 irreducible k-points) on 4 vCPUs (AMD EPYC), summing to 22 s.", "Together these used 40 vCPU-minutes."]}}